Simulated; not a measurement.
{"formula": "Hg3HfSe2F6", "space_group": "P-3m1", "property": "spin–orbit splittings at the band edges", "method": {"name": "r²SCAN with spin–orbit coupling", "program": "dft", "known_error": "In our tests on 11 semiconductors with no atom heavier than tellurium, r²SCAN's split-off energies were typically 5% under the measured ones (in Carrier and Wei, arXiv:cond-mat/0403409), while its gaps are usually too narrow, and its spin splittings have had only one test against measurement (Sakano et al., arXiv:1205.3005)."}, "notes": ["The bands, and so the gap, were made self-consistent with spin–orbit coupling, with no atom moved.", "The crystal has an inversion, which with time reversal keeps every level twofold, so no band's spins are split.", "The remaining notes are on the crystal's structure and ground state.", "The gap of a halide in r²SCAN is typically 25 to 35% too narrow, by our tests."], "structure": {"cell": {"a": 7.302, "c": 5.025}, "sites": [["Hg", "3e", 0.5, 0, 0], ["Hf", "1b", 0, 0, 0.5], ["Se", "2d", "1/3", "2/3", 0.2685], ["F", "6i", 0.1313, 0.8687, 0.7248]], "relaxed_in": "r²SCAN", "starting_structure": "a guess, made by putting other elements into another crystal's structure, and relaxing or resizing it with learned potentials"}, "values": {"r²SCAN_gap_without_the_coupling_eV": 3.74, "r²SCAN_gap_with_the_coupling_eV": 3.76, "valence_top_at": "M", "conduction_bottom_at": "Γ", "valence_spin_splitting_meV": 0, "valence_spin_splitting_coefficient_α_eV_Å": 0, "conduction_spin_splitting_meV": 0, "conduction_spin_splitting_coefficient_α_eV_Å": 0}, "ground_state": {"method": "r²SCAN", "program": "dft", "energy_above_hull_meV_per_atom": 0, "magnetic_order": "none"}, "notes_on_the_results": {"notes": ["Without the coupling, neither edge is a threefold level that lies clear of the other bands, so no split-off energy is given."]}, "run_times": {"this_property": ["r²SCAN+SOC single point with band energies (12 atoms, 60 k-points, with a search for the band edges over many further k-points): 10 s on 16 vCPUs (AMD EPYC)."]}}